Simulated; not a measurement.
{"formula": "CoGa2O4", "space_group": "Imma", "property": "relaxed structure and ground state", "method": {"name": "r²SCAN0", "program": "dft", "in_general": "The crystal is relaxed with density functional theory in a plane-wave PAW code, using r²SCAN0, a hybrid of r²SCAN with a quarter of exact exchange, with spin. DFT starts from a learned potential's guess (PET-MAD or PET-OMat) where that lies near the starting structure, and from the starting structure too where the guess goes far. A few collinear magnetic orders are tried wherever a moment survives, and the relaxation keeps the starting symmetry unless such an order lowers it. All this is at 0 K, for perfectly ordered crystals, without zero-point energy, spin–orbit coupling, a Hubbard U or long-range dispersion forces. Here r²SCAN relaxes each crystal first and searches its magnetic orders. r²SCAN0 then relaxes it again on a coarser k-mesh, and its energy is corrected to the usual mesh by the change that r²SCAN shows between the two. In HSE06, where we tested it, that leaves an error of about 2 meV per atom in an insulator, and up to 20 in a metal. Where both functionals give a crystal no moments and a gap of over 0.15 eV, and r²SCAN shows that the coarser mesh displaces its structure, that is corrected in the same way.", "caveats": ["The hcp Co that was compared keeps the crystal's symmetry. In our tests in HSE06, a state of its d orbitals with lower symmetry lay up to 0.11 eV per atom below that, though still above fcc Co.", "The real crystal is a cubic spinel with somewhat over half its Co on octahedral sites, mixed with Ga, and the rest on tetrahedral ones. This is an ordered model with all of it on octahedral sites, in Imma, whose a and b axes lie at 45° to the cube's."]}, "notes": ["The hcp Co that was compared keeps the crystal's symmetry. In our tests in HSE06, a state of its d orbitals with lower symmetry lay up to 0.11 eV per atom below that, though still above fcc Co."], "values": {"volume_Å3_per_atom": 10.04, "density_g_per_cm3": 6.2, "formation_energy_eV_per_atom": -2.086, "band_gap_eV": 3.98, "least_direct_gap_eV": 3.98, "magnetic_order": "antiferromagnetic", "net_spin_moment_μB_per_formula_unit": 0.0, "largest_atomic_spin_moment_μB": 2.63}, "structure": {"cell": {"a": 5.754, "b": 5.887, "c": 8.296}, "sites": [["Co", "4c", 0.25, 0.25, 0.25], ["Ga", "4a", 0, 0, 0], ["Ga", "4e", 0, 0.25, 0.6344], ["O", "8h", 0, 0.0039, 0.2348], ["O", "8i", 0.2349, 0.25, 0.9975]], "relaxed_in": "r²SCAN0", "starting_structure": "a calculated one from the Alexandria database", "before_relaxation": {"space_group": "Imma", "cell": {"a": 5.86, "b": 6.003, "c": 8.452}, "sites": [["Co", "4c", 0.25, 0.25, 0.25], ["Ga", "4a", 0, 0, 0], ["Ga", "4e", 0, 0.25, 0.6348], ["O", "8h", 0, 0.0065, 0.2361], ["O", "8i", 0.2352, 0.25, 0.9984]]}}, "notes_on_the_results": {"notes": ["Relaxed CoGa₂O₄: space group Imma, 14 atoms in the primitive cell, 10.04 Å³ per atom, 6.20 g/cm³", "Neighbours: Co has 6 O (4 at 2.05 and 2 at 2.10 Å) [CoO₆ octahedron, angles 85 to 95°]. Ga1 has 6 O (2 at 1.95 and 4 at 2.00 Å) [GaO₆ octahedron, angles 85 to 95°]. Ga2 has 4 O (2 at 1.85 and 2 at 1.88 Å) [GaO₄ tetrahedron]. O1 has 2 Ga at 1.85 and 1.95 Å and 2 Co at 2.05 Å. O2 has 3 Ga (1 at 1.88 and 2 at 2.00 Å) and 1 Co at 2.10 Å. The shortest Co–Co distance is 2.88 Å, Co–Ga 2.92 Å and Ga–Ga 2.94 Å.", "Formation energy: −2.086 eV per atom, from hcp Co (space group P6_3/mmc, antiferromagnetic in the lowest state that our search found in r²SCAN0, unlike the real metal), α-Ga (space group Cmce) and O₂ molecules.", "Magnetism: antiferromagnetic, with no net moment. Spins are opposed in all of the Co–Co pairs at 2.88 Å. The spins form alternating (100) layers, 2.9 Å apart. The moments within atomic spheres, whose radii are about 0.4 of each atom's shortest bond and so grow with it, are Co ±2.63 μB. r²SCAN searched the magnetic orders from nine collinear starts, and its best with opposed spins was then relaxed in r²SCAN0, as were parallel spins. In r²SCAN0 it lies 3.2 meV per Co below them. The hybrid's coarser k-mesh shifts r²SCAN's own difference between the two by 243 meV per Co, and may shift the hybrid's by much of that. So that difference isn't given as the energy between orders.", "r²SCAN had relaxed the crystal to 10.21 Å³ per atom.", "Band gap (r²SCAN0): 3.98 eV, direct. That is in the zone of the magnetic cell, which is twice as large as the crystal's primitive cell and folds its bands. On this structure r²SCAN's gap is 0.98 eV, and direct."]}, "run_times": {"this_calculation": ["The learned potential PET-OMat, first guess at the structure, which DFT may not use (14 atoms): 7 s on 4 vCPUs (AMD EPYC).", "r²SCAN single point, 7 runs: from 4 s (14 atoms, 5×5×5 k-mesh, light settings) to 39 s (28 atoms, 32 k-points, spin-polarised) on 4 vCPUs, summing to 2.8 min.", "r²SCAN single point, 10 runs (spin-polarised): from 14 s (28 atoms, 64 k-points, light settings) to 1.7 min (28 atoms, 300 k-points) on 16 vCPUs, summing to 5.0 min.", "r²SCAN relaxation, 2 runs (300 k-points, spin-polarised, 6 steps): 99 s (14 atoms) and 4.5 min (28 atoms) on 16 vCPUs.", "r²SCAN0 single point, 5 runs (spin-polarised): from 88 s (14 atoms, 4×4×4 k-mesh) to 7.0 min (28 atoms, 32 k-points) on 16 vCPUs (AMD EPYC), summing to 20 min.", "PBEsol+U single point, 4 runs (spin-polarised): from 3 s (14 atoms, 16 k-points) to 16 s (28 atoms, 8 k-points) on 4 vCPUs (AMD EPYC), summing to 33 s.", "PBEsol+U search for the lowest filling of the orbitals, 2 runs (spin-polarised, light settings): 26 s (14 atoms, 16 k-points) and 48 s (28 atoms, 8 k-points) on 4 vCPUs (AMD EPYC).", "r²SCAN0 relaxation, 2 runs (spin-polarised, 5 steps): 6.4 min (14 atoms, 4×4×4 k-mesh) and 23 min (28 atoms, 32 k-points) on 16 vCPUs (AMD EPYC).", "r²SCAN single point with band energies, 2 runs (28 atoms, 150 k-points, spin-polarised): 28 s (bands at 4 k-points) and 58 s (bands at 107 k-points) on 16 vCPUs (AMD EPYC).", "r²SCAN0 single point with band energies (28 atoms, 24 k-points, bands at 2 k-points, spin-polarised): 4.2 min on 16 vCPUs (AMD EPYC).", "Together these used 18 vCPU-hours."]}}